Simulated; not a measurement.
{"material": "amorphous Mg₀.₈Ba₀.₂O₁ on monolayer WS₂", "family": "amorphous insulators on monolayer channels", "design": {"channel": "WS2", "host": "Mg", "guest": "Ba", "share": 0.2, "nitrogen": 0}, "what": "one cell of amorphous Mg₀.₈Ba₀.₂O₁", "formula": "Ba12Mg48O60", "method": "Quenched from the melt with the learned potential PET-MAD, which also gave the vibrations, and relaxed with its cell in r²SCAN (our DFT code). The gap with vibrations is from one snapshot, so its difference from the gap at rest is noisy. A gap is at Γ. It passes over one filled level for every 20 anions, and up to as many empty ones that are spread over fewer than ten atoms. The optical permittivity is from r²SCAN in VASP.", "check_against_measurements": {"summary": "This method failed its check, against 20 barriers for holes by photoemission on MoS₂ and WS₂ of one or more layers. A change of insulator was 1.31 eV off (root mean square), where 0.5 was allowed and predicting no change gives 1.28. The values were 1.0 eV off, and the worst, one each of TiO₂ and ZnO, 2.5 eV. Three changes of channel on silica were 0.95 eV off, against 0.57. Six conduction edges by internal photoemission were from 0.4 eV too low to 1.4 eV too high. These figures are from before hydrogen was tethered to the anions in the melt. The channel's gap, which the barrier for electrons subtracts, is unchecked, as are the density, the permittivity and the bonds.", "properties": {}}, "caveats": ["By our own rule, a cell is partly crystallised if its cations' strongest Bragg peak is over half a perfect crystal's. Glassy ones have 0.15 to 0.4 of it, and some lie between.", "The hybrid's gaps of these glasses can miss those of real films by about 2 eV either way. Silica's is 9.9 eV against a measured 8.9 (Afanas'ev and Stesmans, 2000)."], "quench_ps": 13.8, "partly_crystallised": false, "density_g_cm3": 3.696, "optical_permittivity_zz": 3.087, "gap_ev": {"r2scan": 3.379, "hse06": 4.283, "dielectric_dependent_pbe0": 5.674, "dielectric_dependent_pbe0_with_vibrations": 5.294}, "cations": {"Ba": {"anions_around": 5.667, "median_bond_angstrom": 2.689}, "Mg": {"anions_around": 4.333, "median_bond_angstrom": 2.006}}, "largest_force_left_ev_angstrom": 0.028, "structure_from_learned_potential": {"lattice_angstrom": [[11.934, 0.0, 0.0], [0.0, 11.934, 0.0], [0.0, 0.0, 11.934]], "sites_fractional": [["O", 0.1213, 0.2415, 0.0869], ["O", 0.1713, 0.6418, 0.8391], ["Mg", 0.9042, 0.9473, 0.1747], ["O", 0.5483, 0.5467, 0.5203], ["O", 0.061, 0.1443, 0.8509], ["Mg", 0.4687, 0.7121, 0.0383], ["Ba", 0.1893, 0.7702, 0.0069], ["O", 0.7291, 0.4281, 0.8239], ["Mg", 0.4417, 0.1293, 0.2476], ["Mg", 0.0142, 0.2185, 0.2152], ["O", 0.4489, 0.9545, 0.2429], ["O", 0.6857, 0.7952, 0.5928], ["Mg", 0.6472, 0.3235, 0.2641], ["O", 0.4155, 0.5029, 0.7869], ["Ba", 0.7923, 0.8823, 0.4276], ["Mg", 0.735, 0.137, 0.1384], ["Ba", 0.2429, 0.2394, 0.7704], ["O", 0.8922, 0.2894, 0.9498], ["Mg", 0.6862, 0.6547, 0.9828], ["Mg", 0.3634, 0.3666, 0.2414], ["Ba", 0.9238, 0.5445, 0.3204], ["Mg", 0.0679, 0.7753, 0.3166], ["Mg", 0.9877, 0.2978, 0.8198], ["Mg", 0.6301, 0.4448, 0.0769], ["Mg", 0.148, 0.9995, 0.8703], ["O", 0.9904, 0.9256, 0.3119], ["O", 0.3898, 0.7656, 0.9059], ["O", 0.7296, 0.3097, 0.1179], ["Mg", 0.3781, 0.8057, 0.2602], ["O", 0.0782, 0.178, 0.3596], ["Mg", 0.8816, 0.6867, 0.5973], ["O", 0.6617, 0.3193, 0.5806], ["O", 0.8808, 0.8172, 0.0702], ["Mg", 0.0458, 0.8496, 0.5589], ["O", 0.2243, 0.8388, 0.3111], ["Mg", 0.2466, 0.0272, 0.5986], ["Mg", 0.041, 0.545, 0.8698], ["O", 0.264, 0.9747, 0.7565], ["O", 0.1773, 0.7619, 0.6055], ["O", 0.5411, 0.5691, 0.9851], ["Mg", 0.7236, 0.2756, 0.929], ["Mg", 0.6771, 0.0468, 0.8517], ["Mg", 0.8705, 0.403, 0.074], ["Mg", 0.5714, 0.4641, 0.8493], ["O", 0.901, 0.6575, 0.8839], ["Mg", 0.0219, 0.4405, 0.6428], ["O", 0.2413, 0.463, 0.18], ["O", 0.7659, 0.9113, 0.8817], ["O", 0.6337, 0.108, 0.9988], ["O", 0.965, 0.3708, 0.216], ["Mg", 0.528, 0.8676, 0.5839], ["O", 0.7738, 0.5514, 0.0841], ["Mg", 0.9268, 0.6454, 0.0626], ["Mg", 0.2103, 0.4717, 0.434], ["Mg", 0.2508, 0.5373, 0.7414], ["O", 0.9202, 0.1069, 0.1331], ["O", 0.6051, 0.16, 0.265], ["O", 0.0915, 0.0012, 0.5512], ["Mg", 0.6899, 0.8324, 0.756], ["O", 0.6114, 0.7784, 0.0607], ["Mg", 0.7959, 0.5701, 0.782], ["Ba", 0.4272, 0.9746, 0.9072], ["O", 0.5206, 0.4229, 0.2086], ["Mg", 0.7252, 0.8872, 0.0536], ["O", 0.7408, 0.9691, 0.1986], ["O", 0.1109, 0.4137, 0.7846], ["O", 0.9227, 0.3141, 0.6693], ["O", 0.1847, 0.6307, 0.3894], ["O", 0.9285, 0.8266, 0.6706], ["O", 0.0535, 0.8696, 0.8648], ["Mg", 0.0047, 0.0481, 0.4251], ["O", 0.7724, 0.5659, 0.612], ["O", 0.4165, 0.7247, 0.4037], ["O", 0.4523, 0.7307, 0.6608], ["Mg", 0.0995, 0.4068, 0.1224], ["Ba", 0.4342, 0.3571, 0.571], ["Mg", 0.9929, 0.1715, 0.0012], ["O", 0.5761, 0.9594, 0.4428], ["Ba", 0.3603, 0.4507, 0.9978], ["O", 0.312, 0.3543, 0.3943], ["O", 0.8544, 0.0756, 0.4929], ["O", 0.227, 0.0098, 0.0143], ["O", 0.0589, 0.675, 0.1845], ["Mg", 0.5025, 0.2144, 0.0173], ["Mg", 0.6877, 0.4623, 0.5138], ["Ba", 0.9259, 0.0438, 0.7082], ["O", 0.0105, 0.4996, 0.0226], ["Mg", 0.2187, 0.6186, 0.2284], ["Ba", 0.1869, 0.0186, 0.228], ["Ba", 0.6461, 0.113, 0.5761], ["Mg", 0.2332, 0.2125, 0.4281], ["O", 0.355, 0.9104, 0.5457], ["O", 0.3812, 0.2309, 0.141], ["O", 0.2774, 0.5266, 0.5798], ["Mg", 0.4082, 0.6264, 0.5388], ["Ba", 0.5647, 0.6047, 0.2993], ["Mg", 0.9036, 0.8255, 0.9062], ["O", 0.3718, 0.1953, 0.919], ["Mg", 0.1025, 0.6239, 0.5344], ["O", 0.0045, 0.5997, 0.6738], ["O", 0.0529, 0.4566, 0.4843], ["Mg", 0.4726, 0.665, 0.8115], ["Mg", 0.605, 0.9916, 0.2801], ["O", 0.2827, 0.1867, 0.5823], ["Ba", 0.8953, 0.2889, 0.4504], ["Mg", 0.2627, 0.1723, 0.0383], ["O", 0.9757, 0.7287, 0.4598], ["O", 0.5652, 0.3468, 0.9583], ["Mg", 0.31, 0.8268, 0.6905], ["Mg", 0.7632, 0.3202, 0.7079], ["O", 0.3566, 0.6873, 0.1528], ["O", 0.5843, 0.9624, 0.7328], ["Mg", 0.0609, 0.7403, 0.7543], ["Mg", 0.6266, 0.6493, 0.6276], ["Mg", 0.2675, 0.7794, 0.4563], ["O", 0.7313, 0.431, 0.3618], ["O", 0.6498, 0.6664, 0.8016], ["Mg", 0.414, 0.9765, 0.4108], ["O", 0.7386, 0.1758, 0.7806], ["O", 0.3315, 0.1051, 0.3618]]}, "structure_after_r2scan": {"lattice_angstrom": [[11.393, -0.062, 0.204], [-0.062, 12.277, -0.245], [0.204, -0.245, 12.132]], "sites_fractional": [["O", 0.1282, 0.2533, 0.0852], ["O", 0.1643, 0.6356, 0.8506], ["Mg", 0.9129, 0.9605, 0.167], ["O", 0.5263, 0.5381, 0.5113], ["O", 0.0611, 0.1438, 0.8477], ["Mg", 0.4892, 0.7098, 0.0354], ["Ba", 0.1939, 0.7748, 0.0085], ["O", 0.7383, 0.4397, 0.813], ["Mg", 0.4423, 0.134, 0.2465], ["Mg", 0.021, 0.2214, 0.2166], ["O", 0.4467, 0.9604, 0.2343], ["O", 0.6788, 0.7772, 0.5563], ["Mg", 0.6422, 0.3243, 0.2581], ["O", 0.4141, 0.509, 0.7954], ["Ba", 0.7887, 0.8869, 0.4165], ["Mg", 0.7376, 0.1408, 0.1321], ["Ba", 0.2485, 0.2441, 0.7806], ["O", 0.8984, 0.3004, 0.9529], ["Mg", 0.7191, 0.6413, 0.0009], ["Mg", 0.3596, 0.3626, 0.245], ["Ba", 0.9088, 0.5401, 0.3312], ["Mg", 0.056, 0.7889, 0.3159], ["Mg", 0.9795, 0.2985, 0.8122], ["Mg", 0.6305, 0.4425, 0.0765], ["Mg", 0.1442, 0.9964, 0.8673], ["O", 0.9908, 0.935, 0.3047], ["O", 0.4046, 0.7666, 0.9144], ["O", 0.7264, 0.3113, 0.1127], ["Mg", 0.3955, 0.8063, 0.25], ["O", 0.0763, 0.1748, 0.3591], ["Mg", 0.8592, 0.6935, 0.582], ["O", 0.6534, 0.3149, 0.5842], ["O", 0.9049, 0.8189, 0.0763], ["Mg", 0.0332, 0.8469, 0.5731], ["O", 0.2269, 0.826, 0.3051], ["Mg", 0.2429, 0.0295, 0.5991], ["Mg", 0.0272, 0.5396, 0.8864], ["O", 0.2686, 0.9767, 0.7507], ["O", 0.1693, 0.7612, 0.6121], ["O", 0.5627, 0.5677, 0.988], ["Mg", 0.7256, 0.273, 0.9338], ["Mg", 0.6966, 0.0469, 0.8614], ["Mg", 0.8742, 0.4033, 0.0855], ["Mg", 0.5751, 0.4691, 0.8515], ["O", 0.8787, 0.6501, 0.9063], ["Mg", 0.0208, 0.4473, 0.6422], ["O", 0.2402, 0.469, 0.2069], ["O", 0.7671, 0.906, 0.8979], ["O", 0.6383, 0.1215, 0.9963], ["O", 0.9638, 0.3683, 0.2249], ["Mg", 0.5187, 0.8304, 0.5224], ["O", 0.7816, 0.5477, 0.1159], ["Mg", 0.9386, 0.6457, 0.0886], ["Mg", 0.2058, 0.4638, 0.4312], ["Mg", 0.2445, 0.5275, 0.7544], ["O", 0.9256, 0.1157, 0.1281], ["O", 0.6092, 0.1641, 0.2631], ["O", 0.0857, 0.9918, 0.5475], ["Mg", 0.7102, 0.8346, 0.7363], ["O", 0.634, 0.7573, 0.093], ["Mg", 0.7974, 0.5793, 0.7629], ["Ba", 0.437, 0.975, 0.8932], ["O", 0.5159, 0.425, 0.2045], ["Mg", 0.7323, 0.876, 0.0594], ["O", 0.7441, 0.9771, 0.186], ["O", 0.1015, 0.4181, 0.7883], ["O", 0.9263, 0.3127, 0.6608], ["O", 0.2352, 0.6243, 0.4152], ["O", 0.8872, 0.8331, 0.667], ["O", 0.0593, 0.858, 0.8532], ["Mg", 0.0032, 0.0484, 0.4264], ["O", 0.7637, 0.5621, 0.5915], ["O", 0.443, 0.7507, 0.3951], ["O", 0.4352, 0.725, 0.644], ["Mg", 0.1027, 0.4115, 0.1355], ["Ba", 0.4239, 0.3584, 0.5768], ["Mg", 0.9984, 0.1848, 0.999], ["O", 0.5789, 0.9627, 0.4305], ["Ba", 0.3595, 0.4775, 0.0161], ["O", 0.3107, 0.3457, 0.3983], ["O", 0.8458, 0.0757, 0.4965], ["O", 0.2167, 0.0082, 0.0141], ["O", 0.0583, 0.6688, 0.2085], ["Mg", 0.5012, 0.2207, 0.0141], ["Mg", 0.6725, 0.4529, 0.5122], ["Ba", 0.9198, 0.0517, 0.6999], ["O", 0.0206, 0.5047, 0.0388], ["Mg", 0.226, 0.6274, 0.2468], ["Ba", 0.1964, 0.0112, 0.2268], ["Ba", 0.6238, 0.1045, 0.5889], ["Mg", 0.2297, 0.2095, 0.4343], ["O", 0.3497, 0.9121, 0.5347], ["O", 0.3796, 0.227, 0.1432], ["O", 0.2528, 0.5108, 0.5946], ["Mg", 0.3758, 0.6129, 0.5289], ["Ba", 0.5801, 0.6019, 0.2949], ["Mg", 0.9064, 0.8168, 0.9122], ["O", 0.3749, 0.1783, 0.9173], ["Mg", 0.1021, 0.624, 0.5367], ["O", 0.9824, 0.6067, 0.6773], ["O", 0.0415, 0.4691, 0.4815], ["Mg", 0.4696, 0.6723, 0.7968], ["Mg", 0.6087, 0.0018, 0.2748], ["O", 0.2732, 0.1851, 0.5877], ["Ba", 0.8834, 0.285, 0.4514], ["Mg", 0.2628, 0.1665, 0.0383], ["O", 0.9798, 0.7336, 0.4594], ["O", 0.5625, 0.3509, 0.9535], ["Mg", 0.3087, 0.8355, 0.675], ["Mg", 0.7585, 0.3196, 0.7073], ["O", 0.3645, 0.6821, 0.1484], ["O", 0.6134, 0.9692, 0.7397], ["Mg", 0.073, 0.7262, 0.7554], ["Mg", 0.6121, 0.6446, 0.6125], ["Mg", 0.2735, 0.7843, 0.4495], ["O", 0.722, 0.4204, 0.3632], ["O", 0.6471, 0.6765, 0.7727], ["Mg", 0.4117, 0.979, 0.4032], ["O", 0.7492, 0.181, 0.787], ["O", 0.3322, 0.1053, 0.365]]}, "run_times": ["r²SCAN and HSE06 on the channel in our DFT code, 2 runs (3 to 12 atoms): 22 to 28 s each on 16 vCPUs (AMD EPYC, Intel Xeon).", "melt, quench and vibrations of the glass with PET-MAD, 6 runs (120 atoms): 1,067 to 2,972 s each on 4 vCPUs (AMD EPYC, Intel Xeon).", "r²SCAN relaxation of the glass in our DFT code, 6 runs (120 atoms): 136 to 436 s each on 16 vCPUs (AMD EPYC, Intel Xeon).", "levels of the glass in our DFT code, once with HSE06 and twice with dielectric-dependent PBE0, 6 runs (120 atoms): 425 to 1,077 s each on 16 vCPUs (AMD EPYC, Intel Xeon).", "melt and quench of the film with PET-MAD, 16 runs (142 atoms): 2,231 to 6,253 s each on 4 vCPUs (AMD EPYC).", "relaxation of the sheet on the film with PET-MAD and D3, 16 runs (178 atoms): 315 to 728 s each on 4 vCPUs (AMD EPYC).", "r²SCAN+rVV10 relaxation of the stack in our DFT code, 16 runs (178 atoms): 97 to 326 s each on 16 vCPUs (AMD EPYC, Intel Xeon)."]}